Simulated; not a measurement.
{"formula": "Zn4MnO5", "space_group": "P3m1", "property": "relaxed structure and formation energy", "method": {"name": "r²SCAN+U (U = 1.7 eV on Mn)", "program": "dft", "known_error": "On oxides and halides with a U in our tests, it missed measured formation enthalpies by 0.03 eV per atom and volumes by 1% on average. Its competing phases and elements may have used any of our builds. Put on one zero, their energies agreed within 0.13 meV per atom in nine of ten, but about one magnetic run in fifty ended in another state."}, "notes": ["A learned potential took the relaxation's first steps, and DFT finished it. No distortion of lower symmetry was looked for, except any that an order of spins or orbitals brings, so the crystal may be unstable against one.", "The hull is built from a list of measured and predicted phases of these elements, in the same method. Most of those were relaxed by a learned potential and then loosely by DFT, which in a few left the potential's cell as it was.", "The energies of the metals with a U, and of O₂, F₂ and Cl₂, each have a shift that is fitted to measured formation enthalpies.", "A label such as Zn1 counts that element's sites, in the structure's order.", "The formation energy is relative to hcp Zn, Mn's fitted energy and O₂'s fitted energy.", "The relaxed crystal is itself among the listed phases, one from the Materials Project.", "A non-collinear magnetic order, of which none was calculated, may be lower.", "Its gap is called direct or indirect in the zone of the magnetic cell, which is 4 times as large as the crystal's primitive cell and folds its bands.", "In our tests on oxides of divalent Mn or Ni, the gap in r²SCAN with a U was mostly too narrow, by up to 1.8 eV.", "r²SCAN+U can choose the wrong magnetic order, or give one to a crystal that really has none."], "caution": "Some of these results are doubtful; see the notes after them.", "values": {"formation_energy_eV_per_atom": -1.754, "energy_above_hull_meV_per_atom": 8, "band_gap_eV": 0.5, "gap_is_direct": false, "least_direct_gap_eV": 0.56, "density_g_per_cm3": 5.44, "volume_Å3_per_atom": 12.1, "magnetic_order": "antiferromagnetic", "kind_of_order_is_decided_in_this_method": true, "net_moment_μB_per_formula_unit": 0.0, "dimensions_of_bonding": 3, "is_polar": true, "nearest_neighbours_Å": {"Zn–O": 1.97, "Mn–O": 2.02}, "neighbours": {"Zn1, Zn2, Zn3, Zn4, Zn5, Zn6, Zn7 and Zn8": "4 O at 1.97 to 1.98 Å [ZnO₄ tetrahedron]", "Mn1 and Mn2": "4 O at 2.02 to 2.08 Å [MnO₄ tetrahedron]", "O1, O2, O3, O6, O7 and O8": "4 Zn at 1.98 Å", "O4 and O5": "1 Zn at 1.97 Å and 3 Mn at 2.02 Å", "O9 and O10": "3 Zn at 1.98 Å and 1 Mn at 2.08 Å"}, "shortest_distances_of_other_pairs_Å": {"Zn–Zn": 3.2, "Mn–Mn": 3.25, "Zn–Mn": 3.29}, "lowest_mixture_of_other_formulas": [{"formula": "ZnO", "space_group": "P6_3mc", "share_of_atoms": 0.8, "formation_energy_eV_per_atom": -1.71, "structure_is_from": "the Materials Project"}, {"formula": "MnO", "space_group": "Fm-3m", "share_of_atoms": 0.2, "formation_energy_eV_per_atom": -1.97, "structure_is_from": "the Materials Project"}], "energy_above_that_mixture_meV_per_atom": 8}, "structure": {"cell": {"a": 3.252, "c": 26.411}, "sites": [["Zn", "1a", 0, 0, 0], ["Zn", "1a", 0, 0, 0.1965], ["Zn", "1a", 0, 0, 0.3929], ["Zn", "1a", 0, 0, 0.5893], ["Zn", "1a", 0, 0, 0.7946], ["Zn", "1b", "1/3", "2/3", 0.0982], ["Zn", "1b", "1/3", "2/3", 0.2947], ["Zn", "1b", "1/3", "2/3", 0.4912], ["Mn", "1b", "1/3", "2/3", 0.6917], ["Mn", "1b", "1/3", "2/3", 0.897], ["O", "1a", 0, 0, 0.1216], ["O", "1a", 0, 0, 0.3181], ["O", "1a", 0, 0, 0.5145], ["O", "1a", 0, 0, 0.7201], ["O", "1a", 0, 0, 0.9254], ["O", "1b", "1/3", "2/3", 0.0234], ["O", "1b", "1/3", "2/3", 0.2199], ["O", "1b", "1/3", "2/3", 0.4163], ["O", "1b", "1/3", "2/3", 0.6131], ["O", "1b", "1/3", "2/3", 0.8184]], "relaxed_in": "r²SCAN+U (U = 1.7 eV on Mn)", "before_relaxation": {"source": "a calculated one from the Materials Project", "space_group": "P3m1", "cell": {"a": 3.264, "c": 26.379}, "sites": [["Zn", "1a", 0, 0, 0], ["Zn", "1a", 0, 0, 0.1965], ["Zn", "1a", 0, 0, 0.3933], ["Zn", "1a", 0, 0, 0.5901], ["Zn", "1a", 0, 0, 0.7948], ["Zn", "1b", "1/3", "2/3", 0.0983], ["Zn", "1b", "1/3", "2/3", 0.2947], ["Zn", "1b", "1/3", "2/3", 0.4918], ["Mn", "1b", "1/3", "2/3", 0.6917], ["Mn", "1b", "1/3", "2/3", 0.8967], ["O", "1a", 0, 0, 0.1213], ["O", "1a", 0, 0, 0.3181], ["O", "1a", 0, 0, 0.5153], ["O", "1a", 0, 0, 0.7204], ["O", "1a", 0, 0, 0.9247], ["O", "1b", "1/3", "2/3", 0.0229], ["O", "1b", "1/3", "2/3", 0.2196], ["O", "1b", "1/3", "2/3", 0.4168], ["O", "1b", "1/3", "2/3", 0.6141], ["O", "1b", "1/3", "2/3", 0.8191]]}}, "notes_on_the_results": {"notes": ["Through its 4 O, each Zn shares corners with 6 to 12 Zn (Zn–O–Zn 108 to 111°) and 0 to 6 Mn. Through its 4 O, each Mn shares corners with 6 Zn and 6 Mn (Mn–O–Mn 107°).", "Another structure of this formula, one from the Materials Project in space group Cm, lies 2 meV per atom above the crystal, which counts as a tie, and has nearly the same volume.", "In its magnetic order, a distortion shifts atoms by up to 0.05 Å, which is averaged out in the structure that is given.", "Occupations of the d shells' natural orbitals, out of 1 for each spin, with U = 1.7 eV on Mn: Mn1, majority 1.00 × 2, 0.99, 0.98 × 2 and minority 0.09 × 2, 0.08, 0.05, 0.04; Mn2, majority 1.00 × 2, 0.99, 0.98 × 2 and minority 0.10, 0.09, 0.08, 0.05, 0.04."]}, "run_times": {"relaxation_and_ground_state": ["r²SCAN+U single point, 7 runs (spin-polarised): from 21 s (20 atoms, 49 k-points) to 90 s (20 atoms, 450 k-points) on 4 vCPUs, summing to 5.4 min.", "r²SCAN+U single point, 10 runs (spin-polarised): from 23 s (40 atoms, 72 k-points, light settings) to 1.7 min (80 atoms, 36 k-points, light settings) on 16 vCPUs, summing to 9.2 min.", "r²SCAN+U single point (80 atoms, 72 k-points, spin-polarised): 8 s on one H100 GPU.", "r²SCAN+U search for the lowest filling of the orbitals (20 atoms, 25 k-points, spin-polarised, light settings): 2.0 min on 4 vCPUs (Intel Xeon 6975P-C).", "r²SCAN+U relaxation, 3 runs (spin-polarised): from 35 s (20 atoms, 225 k-points, 7 steps) to 1.7 min (80 atoms, 24 k-points, 5 steps) on 16 vCPUs, summing to 3.4 min.", "r²SCAN+U single point with band energies, 2 runs (80 atoms, 72 k-points, spin-polarised): 4.3 min (bands at 32 k-points) and 5.6 min (bands at 67 k-points) on 16 vCPUs.", "Together these used 6.5 vCPU-hours and 8 s of an H100."]}}